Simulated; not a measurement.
{"material": "amorphous SiO₂/largely crystalline HfO₂ with an oxide layer of 75% Li and 25% Sr", "family": "dipole layers between amorphous silica and largely crystalline hafnia", "design": {"dopant": "Sr", "codopant": "Li", "share": 75}, "added_cations_1e14_per_cm2": {"Li": 5.44, "Sr": 1.81}, "method": "Learned potentials made this structure. NEP89 quenched the two films, and PET-MAD relaxed them, and then, with every mass set to 25 u, melted the middle of the stack at 5000 K, held it at 3200 K for 4.5 ps, cooled it to 1400 K in 9 ps and then to 100 K, and relaxed it. r²SCAN at 500 eV (PAW, Γ point, dipole correction) then relaxed it for up to 12 steps, towards 0.12 eV/Å. Atoms tagged 0 stayed where the potentials put them, and those tagged 2 moved as one body. The undoped stacks' and crystalline oxides' values were calculated beforehand in the DFT code, with the same PAW files. A threshold shift is the vacuum step of a blank, which is the same stack with a layer of HfO₂, less this stack's.", "check_against_measurements": "This method missed its check: for six elements, differences between mean shifts were 0.32 V off, where 0.25 was allowed and predicting no change gives 0.44. That supports a large change's direction, and not its size. The other quantities are unchecked. No measured shift was compared for Li. Measured with Sr alone, in other stacks: the most negative of five caps of unknown dose (Kirsch et al., Applied Physics Letters, 2008), whose shifts were 0.25 to 0.6 V in size (Sivasubramani et al., VLSI Symposium 2007).", "limits": "There is no silicon channel, gate metal or fixed charge, and the layer was put at the interface by hand. The potentials have no explicit long-range electrostatics. PET-MAD's energies favour large dipoles more than r²SCAN's do, so it probably exaggerates differences between layers. The slab's free faces can set its gap. The melt's height is fixed by an assumed volume for each oxide, which the added thickness mostly repeats.", "note": "This is one small glass. Its step scatters from glass to glass by 0.6 to 1.2 V, depending on the layer, so only the mean of many is a prediction. A state's shares are as the DFT code divides it among the atoms, and another division would give other shares.", "zero_of_the_shifts": "The blank only adds HfO₂ to HfO₂, which should shift nothing, yet its vacuum step lies 0.26 ± 0.05 V from that of the stack with no layer, for an unknown cause. So the zero of these shifts is unsure by about that much, and those from the blank were mostly more negative than the measured ones.", "threshold_shift_of_all_cells_V": {"mean": -1.035, "standard_error": 0.076, "cells": 128, "mean_from_the_stack_with_no_layer": -0.77}, "r2SCAN": {"vacuum_step_hafnia_less_silica_eV": -1.274, "slab_gap_eV": 4.011, "highest_filled_state_shares": {"O": 0.94, "Si": 0.04, "Hf": 0.0, "Li": 0.0, "Sr": 0.01}, "lowest_empty_state_shares": {"O": 0.44, "Si": 0.0, "Hf": 0.55, "Li": 0.01, "Sr": 0.0}, "threshold_shift_V": 0.183, "largest_force_left_eV_per_angstrom": 0.056, "dopants": {"Li": {"effective_coordination_number": 3.17, "oxygen_bond_angstrom": 1.998, "share_of_its_oxygens_on_Si": 0.72, "share_of_its_oxygens_on_Hf": 0.56}, "Sr": {"effective_coordination_number": 3.96, "oxygen_bond_angstrom": 2.475, "share_of_its_oxygens_on_Si": 1.0, "share_of_its_oxygens_on_Hf": 0.22}}, "Si_O_Si_bridges": 39, "oxygens_on_one_Si": 18, "O_O_bonds": 0}, "structure_from_the_learned_potentials": {"cell_angstrom": [10.5, 10.5, 28.0], "elements": "O O O Si O O Si Si O O O O O O Si O O Si Si O O O Si O O Si Si Si Si O O O Si Si O O O O O O O O O Si O Si O O O O O O Si Si Si O Si O Si O Si O O Si O Si Si O O O O O O O Hf Hf O O O Hf O O O Hf O Hf Hf O O O O Hf O Hf O O Hf O Hf O Hf O O Hf O Hf O O O O O O Hf O O O O Hf Hf Hf O O O O O Hf O Hf O O O Hf Hf Hf O O Hf O Hf O O O O O Li Li Li O Sr O Li Li O Sr O O Li", "tags": "0101010001001100011110011111000000101000011100110011001110000000111100112121111221111222211111112111122221221222211122112221111212112112212211211111111111111", "positions_angstrom": [[1.491, 1.993, 8.848], [1.829, 4.493, 10.009], [9.067, 2.102, 5.342], [6.136, 9.505, 10.832], [9.126, 8.83, 7.5], [2.834, 4.382, 14.18], [10.117, 4.784, 8.224], [3.852, 3.66, 6.511], [1.049, 8.034, 7.566], [5.616, 8.274, 9.901], [8.272, 7.332, 5.499], [5.706, 0.946, 8.069], [7.522, 2.259, 9.692], [0.297, 10.159, 9.01], [5.2, 6.271, 7.125], [8.322, 10.027, 5.304], [3.523, 3.583, 8.071], [0.713, 0.974, 9.814], [1.341, 3.783, 13.742], [8.414, 3.558, 11.78], [1.526, 9.958, 15.031], [2.605, 4.09, 5.598], [10.39, 8.672, 8.502], [1.715, 0.57, 11.066], [7.017, 7.892, 14.775], [8.878, 3.004, 10.314], [6.206, 9.061, 13.895], [8.932, 4.274, 13.176], [1.323, 4.971, 5.973], [8.034, 4.657, 5.696], [4.728, 7.453, 6.12], [4.507, 6.543, 8.573], [7.152, 0.854, 8.82], [3.943, 8.838, 6.415], [3.004, 7.997, 10.427], [4.949, 4.838, 6.421], [9.57, 4.417, 9.729], [9.481, 3.463, 7.52], [6.614, 1.457, 5.623], [8.233, 0.871, 7.601], [0.058, 4.29, 5.234], [7.365, 10.083, 9.824], [0.08, 4.665, 13.065], [4.092, 7.951, 9.275], [1.112, 4.947, 7.601], [1.286, 8.006, 5.954], [9.94, 1.792, 10.428], [3.391, 2.536, 10.633], [4.82, 10.1, 5.989], [6.773, 6.34, 7.387], [8.31, 3.212, 14.264], [9.955, 7.727, 9.706], [9.26, 3.594, 5.902], [5.319, 1.043, 6.479], [2.548, 3.24, 9.359], [5.306, 3.327, 14.355], [2.611, 1.746, 11.849], [9.29, 6.03, 7.584], [9.034, 8.709, 5.875], [0.013, 8.662, 5.226], [8.076, 6.075, 6.503], [2.578, 8.879, 5.565], [1.52, 6.485, 5.476], [8.101, 0.973, 5.978], [6.75, 9.069, 12.298], [4.022, 3.85, 15.256], [0.805, 8.496, 15.135], [9.997, 7.978, 14.364], [3.565, 8.89, 7.994], [4.25, 2.17, 6.082], [5.052, 0.125, 10.986], [6.69, 0.018, 14.55], [6.863, 5.414, 22.068], [7.902, 5.134, 16.363], [4.151, 5.651, 22.168], [4.534, 8.96, 18.486], [1.523, 2.69, 12.587], [5.614, 1.964, 16.572], [1.915, 7.353, 15.281], [4.268, 1.748, 22.207], [8.175, 0.3, 22.21], [0.646, 3.309, 15.093], [7.486, 4.175, 18.996], [9.342, 8.701, 18.469], [5.575, 0.369, 18.658], [6.933, 7.342, 21.382], [1.369, 3.607, 20.599], [5.23, 7.364, 22.601], [10.449, 3.531, 22.187], [5.55, 9.185, 16.745], [0.062, 5.64, 16.863], [1.183, 3.788, 17.001], [0.248, 8.66, 16.74], [1.507, 10.382, 17.151], [8.235, 1.357, 19.844], [0.526, 1.605, 16.895], [9.526, 9.122, 22.003], [0.145, 7.269, 18.968], [4.113, 5.356, 18.337], [4.624, 8.873, 13.967], [9.432, 1.585, 18.204], [7.992, 8.1, 22.774], [8.278, 6.224, 20.237], [9.141, 5.151, 21.762], [5.658, 1.998, 20.774], [4.205, 2.049, 18.016], [2.682, 2.158, 21.126], [4.861, 5.438, 20.353], [0.239, 10.262, 18.768], [2.297, 5.064, 21.605], [2.946, 0.04, 22.367], [8.45, 9.055, 20.293], [6.353, 3.92, 20.62], [8.123, 2.065, 16.624], [3.263, 9.408, 20.094], [2.745, 0.756, 18.471], [10.224, 6.811, 22.248], [4.141, 8.978, 21.837], [8.571, 6.793, 15.208], [6.696, 0.281, 16.607], [4.598, 3.698, 22.682], [5.459, 0.059, 22.328], [7.986, 3.338, 21.666], [8.327, 7.336, 17.38], [5.134, 7.051, 18.181], [8.945, 5.38, 18.362], [2.303, 3.556, 18.755], [9.352, 1.843, 21.544], [2.572, 6.506, 19.184], [0.173, 0.394, 22.155], [2.613, 5.344, 16.909], [6.891, 3.518, 15.805], [6.795, 0.158, 20.702], [1.552, 6.979, 17.429], [9.93, 3.56, 18.071], [2.844, 7.392, 22.063], [1.655, 0.262, 20.634], [2.812, 8.738, 17.428], [1.261, 6.869, 20.856], [5.766, 8.812, 20.434], [0.275, 1.897, 20.038], [10.467, 5.083, 20.152], [0.803, 8.838, 20.97], [8.397, 10.255, 17.545], [3.31, 9.77, 11.212], [9.617, 2.217, 15.305], [8.029, 7.895, 9.157], [4.992, 4.736, 16.298], [1.139, 6.455, 10.967], [4.992, 3.583, 18.86], [3.292, 10.237, 14.099], [3.734, 7.822, 15.168], [3.559, 1.099, 12.929], [5.858, 1.787, 12.558], [8.298, 5.695, 13.57], [3.192, 2.809, 16.278], [6.385, 7.487, 16.853]]}, "structure_after_r2SCAN": {"cell_angstrom": [10.5, 10.5, 28.0], "elements": "O O O Si O O Si Si O O O O O O Si O O Si Si O O O Si O O Si Si Si Si O O O Si Si O O O O O O O O O Si O Si O O O O O O Si Si Si O Si O Si O Si O O Si O Si Si O O O O O O O Hf Hf O O O Hf O O O Hf O Hf Hf O O O O Hf O Hf O O Hf O Hf O Hf O O Hf O Hf O O O O O O Hf O O O O Hf Hf Hf O O O O O Hf O Hf O O O Hf Hf Hf O O Hf O Hf O O O O O Li Li Li O Sr O Li Li O Sr O O Li", "tags": "0101010001001100011110011111000000101000011100110011001110000000111100112121111221111222211111112111122221221222211122112221111212112112212211211111111111111", "positions_angstrom": [[1.491, 1.993, 8.848], [1.814, 4.499, 9.99], [9.067, 2.102, 5.342], [6.167, 9.524, 10.741], [9.126, 8.83, 7.5], [2.504, 4.642, 13.835], [10.117, 4.784, 8.224], [3.852, 3.66, 6.511], [1.049, 8.034, 7.566], [5.662, 8.338, 9.752], [8.272, 7.332, 5.499], [5.706, 0.946, 8.069], [7.436, 2.296, 9.618], [0.253, 10.182, 8.956], [5.2, 6.271, 7.125], [8.322, 10.027, 5.304], [3.523, 3.583, 8.071], [0.642, 0.99, 9.775], [1.067, 3.918, 13.422], [8.174, 3.643, 11.602], [1.154, 10.28, 14.704], [2.605, 4.09, 5.598], [10.39, 8.672, 8.502], [1.581, 0.559, 11.043], [6.69, 7.986, 14.622], [8.797, 3.039, 10.221], [5.971, 9.098, 13.639], [8.697, 4.464, 12.927], [1.323, 4.971, 5.973], [8.034, 4.657, 5.696], [4.728, 7.453, 6.12], [4.507, 6.543, 8.573], [7.152, 0.854, 8.82], [3.943, 8.838, 6.415], [3.102, 7.991, 10.479], [4.949, 4.838, 6.421], [9.542, 4.439, 9.707], [9.481, 3.463, 7.52], [6.614, 1.457, 5.623], [8.233, 0.871, 7.601], [0.058, 4.29, 5.234], [7.429, 10.112, 9.819], [-0.148, 4.758, 12.657], [4.116, 7.971, 9.261], [1.112, 4.947, 7.601], [1.286, 8.006, 5.954], [9.847, 1.82, 10.343], [3.343, 2.522, 10.636], [4.82, 10.1, 5.989], [6.773, 6.34, 7.387], [8.003, 3.466, 14.032], [9.976, 7.735, 9.714], [9.26, 3.594, 5.902], [5.319, 1.043, 6.479], [2.526, 3.241, 9.345], [4.964, 3.59, 14.018], [2.478, 1.71, 11.801], [9.29, 6.03, 7.584], [9.034, 8.709, 5.875], [0.013, 8.662, 5.226], [8.076, 6.075, 6.503], [2.578, 8.879, 5.565], [1.52, 6.485, 5.476], [8.101, 0.973, 5.978], [6.706, 8.946, 12.159], [3.667, 4.071, 14.92], [0.412, 8.827, 14.746], [9.604, 8.31, 13.99], [3.565, 8.89, 7.994], [4.25, 2.17, 6.082], [5.088, 0.141, 10.946], [6.362, 0.108, 14.226], [6.398, 5.669, 21.694], [7.469, 5.377, 16.068], [3.686, 5.906, 21.794], [4.09, 9.172, 18.114], [1.364, 2.683, 12.463], [5.211, 2.156, 16.171], [1.532, 7.678, 14.86], [3.803, 2.004, 21.833], [7.71, 0.555, 21.836], [0.281, 3.553, 14.754], [7.051, 4.408, 18.641], [8.923, 8.967, 18.127], [5.17, 0.599, 18.31], [6.468, 7.597, 21.008], [0.904, 3.862, 20.225], [4.765, 7.619, 22.227], [9.984, 3.787, 21.813], [5.052, 9.463, 16.364], [-0.445, 6.014, 16.347], [0.755, 4.073, 16.641], [-0.174, 8.944, 16.355], [1.082, 10.679, 16.798], [7.781, 1.607, 19.475], [0.076, 1.888, 16.547], [9.061, 9.377, 21.629], [-0.297, 7.497, 18.575], [3.632, 5.586, 17.968], [4.373, 8.877, 13.521], [8.995, 1.866, 17.856], [7.527, 8.355, 22.4], [7.813, 6.479, 19.863], [8.676, 5.406, 21.388], [5.194, 2.253, 20.4], [3.877, 2.231, 17.662], [2.217, 2.413, 20.752], [4.397, 5.693, 19.979], [-0.17, 10.524, 18.417], [1.832, 5.319, 21.231], [2.481, 0.296, 21.993], [7.986, 9.31, 19.919], [5.888, 4.175, 20.246], [7.692, 2.307, 16.31], [2.808, 9.688, 19.719], [2.312, 1.075, 18.095], [9.76, 7.066, 21.874], [3.676, 9.233, 21.463], [8.373, 6.981, 14.986], [6.303, 0.482, 16.23], [4.134, 3.954, 22.308], [4.994, 0.314, 21.954], [7.521, 3.593, 21.292], [7.901, 7.593, 17.093], [4.674, 7.281, 17.799], [8.489, 5.653, 18.023], [1.835, 3.93, 18.404], [8.888, 2.098, 21.17], [2.124, 6.796, 18.801], [-0.291, 0.649, 21.781], [2.141, 5.639, 16.502], [6.52, 3.767, 15.488], [6.33, 0.413, 20.328], [1.124, 7.284, 17.039], [9.508, 3.868, 17.67], [2.38, 7.647, 21.689], [1.19, 0.517, 20.26], [2.343, 9.022, 17.108], [0.796, 7.124, 20.482], [5.301, 9.068, 20.06], [-0.193, 2.17, 19.659], [9.995, 5.337, 19.783], [0.338, 9.093, 20.596], [8.01, 10.504, 17.173], [3.591, 9.591, 11.657], [9.275, 2.399, 15.008], [8.066, 7.83, 9.238], [4.566, 5.006, 15.958], [1.189, 6.517, 10.944], [4.539, 3.825, 18.478], [3.181, 10.317, 14.117], [3.343, 7.603, 14.438], [3.456, 1.101, 12.873], [5.613, 2.103, 12.173], [8.154, 5.917, 13.307], [2.808, 3.064, 15.942], [5.955, 7.668, 16.439]]}, "run_times": ["melt and quench of 2 cells with the learned potential PET-MAD, 64 runs (157 atoms): 3,216 to 5,076 s each on 4 vCPUs (AMD EPYC).", "r²SCAN relaxation, 128 runs (157 atoms): 80 to 782 s each on 16 vCPUs (AMD EPYC, Intel Xeon).", "HSE06 single point, 4 runs (157 atoms): 375 to 654 s each on 16 vCPUs (AMD EPYC)."]}